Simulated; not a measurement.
{"formula": "Pu2Au3Al4Si2", "space_group": "Cmmm", "property": "magnetic ground state among collinear orders", "method": {"name": "r²SCAN", "program": "dft", "known_error": "On compounds of Ce, Yb and the actinides in our tests, it told rightly whether a magnet has a net moment or is an antiferromagnet in 29 of 41, and gave moments to 30 of 43 that have no magnetic order."}, "notes": ["The moments are spins alone, and a site's is that within a sphere whose radius is about 0.4 of its atom's shortest bond.", "The values with spin–orbit coupling rest on a further run, with no atom moved and the spins started along c. All the others leave it out. A small change in an actinide's spin doesn't show that the coupling matters little.", "A partly filled 5f shell has several states in r²SCAN, and a calculation can end in one that is up to 0.1 eV per atom above the lowest, with another gap and another ranking of the magnetic orders. In our tests, r²SCAN's volumes for metals with moments on plutonium ran from 6% too small to 10% too large.", "The moments on plutonium are the spins alone, without the orbital moment, which opposes the spin and is usually as large or larger. The real moments on plutonium, and their order, may be quite different, and in many such metals they vanish. With five 5f electrons plutonium's real moment is about 1 μB at most, and with six it is zero, so a larger spin here doesn't mean a larger real moment.", "The fillings of the 5f orbitals in these states weren't compared, so some of the difference between them may not be a coupling of the spins.", "DFT can miss strong correlation in the 5f bands of plutonium, so the real states at the Fermi level may be quite different.", "r²SCAN can give a metal moments that are too large, or that the real one lacks, and can choose the wrong order."], "caution": "Some of these results are doubtful; see the notes after them.", "structure": {"cell": {"a": 4.19, "b": 24.023, "c": 4.232}, "sites": [["Pu", "4i", 0, 0.1806, 0], ["Au", "2a", 0, 0, 0], ["Au", "4j", 0, 0.3761, 0.5], ["Al", "4i", 0, 0.4366, 0], ["Al", "4j", 0, 0.0624, 0.5], ["Si", "4j", 0, 0.2747, 0.5]], "relaxed_in": "r²SCAN", "starting_structure": "a guess, made by putting other elements into another crystal's structure, and relaxing or resizing it with learned potentials"}, "values": {"magnetic_order": "antiferromagnetic", "kind_of_order_is_decided_in_this_method": true, "net_moment_μB_per_formula_unit": 0.0, "site_moments_μB": {"Pu": [5.0, -5.0]}, "with_spin_orbit": {"sizes_of_spin_moments_μB": {"Pu": 4.76}}, "without_it_on_the_same_k_points": {"sizes_of_spin_moments_μB": {"Pu": 5.0}}, "list_of_orders": [{"order": "the ground state's order (spins opposed in half of the Pu–Pu pairs at 3.92 Å, all at 4.20 Å, none at 4.23 Å and none at 8.72 Å)", "energy_meV_per_magnetic_atom": -36}, {"order": "spins opposed in half of the Pu–Pu pairs at 3.92 Å, all at 4.20 Å, none at 4.23 Å and all at 8.72 Å", "energy_meV_per_magnetic_atom": -34}, {"order": "spins opposed in none of the Pu–Pu pairs at 3.92 Å, none at 4.20 Å, none at 4.23 Å and all at 8.72 Å", "energy_meV_per_magnetic_atom": -17.2}, {"order": "spins opposed in half of the Pu–Pu pairs at 3.92 Å, all at 4.20 Å, all at 4.23 Å and none at 8.72 Å", "energy_meV_per_magnetic_atom": -12.3}, {"order": "spins opposed in all of the Pu–Pu pairs at 3.92 Å, none at 4.20 Å, all at 4.23 Å and none at 8.72 Å", "energy_meV_per_magnetic_atom": -6.8}, {"order": "parallel spins", "energy_meV_per_magnetic_atom": 0}]}, "ground_state": {"method": "r²SCAN", "program": "dft", "energy_above_hull_meV_per_atom": 0}, "notes_on_the_results": {"notes": ["By their coarse meshes of k-points, the list's energies can be several meV off.", "Spins are opposed in half of the Pu–Pu pairs at 3.94 Å and in all at 4.19 Å. The spins form (110) layers 1.5 to 2.6 Å apart, two up and two down.", "This is the lowest state found from 12 collinear starts. The list's distances and energies, per Pu, are from rougher runs with fewer k-points, on the structure relaxed from parallel spins. With the two compared states relaxed and with the full k-points, this state lies 35 meV per Pu below parallel spins. The list leaves out further states, from −8.3 up.", "In its magnetic order, a distortion shifts atoms by up to 0.02 Å, which is averaged out in the structure that is given."]}}